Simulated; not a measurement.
{"material": "amorphous Si₆₅B₂₆Al₉ oxide", "nominal_atomic_percent": {"Al": 3.19, "B": 9.2, "O": 64.6, "Si": 23.01}, "how_its_cells_were_made": "The learned potential PET-MAD-S 1.6 cooled 6 melts of about 99 atoms (starting temperature 4300 to 4500 K) at 120 K/ps, with its pressure corrected to DFT's, to 45% of their starting temperature, and then to 300 K in a few ps. VASP, in r²SCAN+rVV10 without spin, then relaxed each glass's atoms and volume at 0 K. Springs kept the hot anions from pairing. So fast a quench leaves more disorder than a real glass has, and the composition may really crystallise or unmix.", "cell": "Number 5 of 5. One cell's values scatter about the glass's.", "atoms_in_the_cell": {"Al": 4, "B": 10, "O": 67, "Si": 23}, "structure": {"method": "A learned potential's quench, last relaxed in r²SCAN+rVV10 by our DFT code.", "cubic_cell_side_angstrom": 11.515, "positions_angstrom": {"Al": [[1.16, 3.22, 6.35], [3.67, 7.91, 7.17], [4.64, 10.53, 8.26], [6.96, 6.03, 9.71]], "B": [[3.85, 2.74, 2.06], [11.15, 10.83, 7.32], [7.41, 4.37, 5.86], [6.14, 3.62, 2.49], [8.64, 5.28, 7.61], [1.96, 5.82, 7.89], [9.48, 9.91, 2.74], [6.55, 10.72, 10.36], [3.09, 3.8, 4.25], [10.83, 2.09, 4.49]], "O": [[9.11, 9.07, 3.74], [7.62, 11.19, 11.03], [1.7, 6.36, 9.13], [5.06, 10.49, 6.58], [5.22, 7.44, 6.62], [3.65, 5.05, 4.16], [10.74, 9.56, 10.28], [5.23, 2.64, 2.13], [7.5, 7.72, 5.34], [4.93, 0.22, 4.14], [5.7, 4.89, 9.99], [7.51, 5.86, 8.06], [3.2, 2.48, 0.89], [9.63, 2.24, 3.81], [10.25, 0.18, 0.03], [5.33, 7.04, 4.03], [0.99, 11.3, 7.27], [2.7, 6.48, 7.03], [1.2, 10.51, 0.27], [3.77, 6.57, 1.99], [5.58, 9.76, 11.14], [7.59, 0.88, 7.25], [5.89, 11.23, 1.79], [2.88, 0.14, 5.62], [1.92, 5.98, 0.22], [7.42, 3.29, 2.8], [11.22, 2.87, 5.51], [2.5, 1.86, 9.92], [8.68, 10.2, 1.67], [3.64, 9.86, 1.49], [1.3, 4.01, 10.16], [2.51, 3.37, 5.36], [3.72, 7.83, 11.2], [0.18, 1.08, 4.06], [7.09, 3.03, 5.74], [8.68, 10.18, 8.55], [4.25, 8.84, 8.82], [10.69, 10.51, 2.8], [1.53, 2.16, 7.87], [6.23, 7.56, 10.05], [10.14, 0.16, 7.03], [4.05, 0.24, 11.37], [6.05, 11.0, 9.19], [9.61, 7.66, 9.03], [1.49, 4.48, 7.67], [11.05, 6.0, 10.6], [2.62, 9.17, 6.61], [5.07, 1.53, 6.43], [0.68, 10.2, 5.06], [3.17, 11.41, 8.53], [7.47, 0.74, 3.7], [8.64, 4.67, 6.38], [11.01, 9.54, 7.7], [8.43, 5.89, 10.61], [9.8, 5.21, 8.37], [8.52, 1.36, 1.45], [1.7, 10.75, 2.8], [5.75, 4.92, 2.51], [6.25, 2.97, 8.22], [8.24, 10.19, 5.94], [5.04, 2.41, 10.44], [3.08, 2.99, 3.13], [0.55, 0.25, 9.63], [3.69, 3.79, 8.7], [6.62, 9.78, 3.9], [6.48, 5.28, 5.49], [1.76, 8.25, 1.48]], "Si": [[6.12, 6.87, 5.45], [9.71, 6.17, 9.71], [1.8, 0.68, 8.69], [7.85, 9.17, 4.76], [4.62, 5.88, 3.17], [6.25, 11.25, 3.38], [2.01, 9.85, 1.51], [8.3, 1.94, 2.96], [8.77, 11.49, 0.66], [4.5, 0.2, 5.7], [3.71, 1.78, 11.05], [6.52, 2.08, 6.91], [2.81, 7.15, 0.87], [9.95, 9.19, 8.91], [8.57, 11.13, 7.2], [4.78, 10.7, 0.79], [5.2, 3.57, 9.31], [1.9, 10.47, 6.1], [0.4, 11.05, 3.7], [11.46, 10.89, 10.85], [1.07, 5.59, 10.43], [2.14, 3.36, 8.94], [4.91, 8.35, 10.26]]}}, "density": {"method": "The volume that VASP's r²SCAN+rVV10 gave after the learned potential's quench.", "known_error": "It was 4% from the measured density (root mean square) in 45 oxide glasses and dense films.", "g_per_cm3": 2.1}, "thermal_conductivity": {"method": "Calculated by the harmonic theory of Allen and Feldman, in r²SCAN+rVV10 without spin, by our plane-wave PAW DFT code. That relaxed the cell's atoms again at its volume, to 0.003 eV/Å, and found its force constants by perturbation theory, at 500 eV and Γ. They were interpolated to 4×4×4 wavevectors, with the long-ranged forces of the Born charges. A mode's diffusivity sums its couplings to the others by the heat flux, and we gave that sum's delta function a Gaussian's standard deviation of 1.5 meV, which is four spacings of the lower half of the modes. The modes have Bose–Einstein statistics, and the structure is frozen at every temperature. Anharmonicity, the long free paths of sound waves, any electrons' heat and a film's interfaces are left out.", "known_error": "It usually reads low, and it failed its check on films. For about 55 bulk oxide glasses at room temperature, it gave a median 0.8 of the measured value, and 0.65 to 1.1 for eight in ten. About a quarter of those were measured as diffusivities, which we multiplied by our own heat capacities. For 19 oxide and nitride films the median was 0.8 too, but that range was 0.5 to 1.6, and it predicted the changes between one laboratory's films no better than assuming none. In–Zn and In–Ga–Zn oxides read 0.45 to 0.75, and no oxide of Hf or Zr could be checked. Other temperatures are nearly unchecked, and the cold values can be much lower still, as Si₃N₄'s was at 100 K.", "at_300_k_w_per_m_k": 0.833, "along_x_y_and_z_at_300_k_w_per_m_k": [0.884, 0.795, 0.821], "by_temperature_w_per_m_k": {"100 K": 0.407, "150 K": 0.571, "200 K": 0.687, "250 K": 0.771, "300 K": 0.833, "400 K": 0.919, "500 K": 0.973, "600 K": 1.01}}, "dielectric_response": {"method": "Perturbation theory in r²SCAN+rVV10 by our DFT code, on a shifted 2×2×2 mesh, with the ions' part from the harmonic modes at Γ. One soft mode can dominate that part in a cell.", "known_error": "These weren't themselves checked against measurements. In 356 oxide cells both constants were a median 2% above those of a method in VASP, whose static constant erred by about 25% against measured oxides. That one was 1.6 to 1.8 times too high for five of nine films with much La or Zr, and only 0.4 to 0.6 of the four highest measured constants, those of Nb₂O₅, SrTa₂O₆, LaLuO₃ and a bismuth borate.", "electronic_dielectric_constant": 2.13, "static_dielectric_constant": 3.94, "mean_born_charges_e": {"Al": 2.71, "B": 2.18, "O": -1.6, "Si": 3.24}}, "notes_on_the_results": {"remarks": ["One melt gave no relaxation. The relaxation stalled."]}, "run_times": ["r²SCAN+rVV10 relaxation, perturbation theory with a field and Allen–Feldman sums in our DFT code (104 atoms): 680 s on 16 vCPUs (AMD EPYC)."]}